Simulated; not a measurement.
{"formula": "Ta2V3Mo3", "space_group": "Immm", "property": "relaxed structure and formation energy", "method": {"name": "r²SCAN", "program": "dft", "known_error": "On alloys and other crystals with few anions or none in our tests, it missed measured formation enthalpies by 0.05 eV per atom and volumes by 1.5% on average. Its competing phases and elements may have used any of our builds. Put on one zero, their energies agreed within 0.13 meV per atom in nine of ten, but about one magnetic run in fifty ended in another state."}, "notes": ["A learned potential took the relaxation's first steps, and DFT finished it. No distortion of lower symmetry was looked for, except any that an order of spins or orbitals brings, so the crystal may be unstable against one.", "The values with spin–orbit coupling rest on a further run, with no atom moved. All the others leave it out.", "The hull is built from a list of measured and predicted phases of these elements, in the same method. Most of those were relaxed by a learned potential and then loosely by DFT, which in a few left the potential's cell as it was.", "In our tests the cohesive energies of 22 transition metals missed by 0.4 eV per atom on average, and a compound carries its elements' errors in proportion.", "The states at the Fermi level are averaged over about 0.1 eV.", "A label such as V1 counts that element's sites, in the structure's order.", "The formation energy is relative to bcc Ta, bcc V and bcc Mo.", "Our list of phases has no other structure of this formula, so none was compared."], "structure": {"cell": {"a": 3.13, "b": 4.541, "c": 17.19}, "sites": [["Ta", "4i", 0, 0, 0.2486], ["V", "2a", 0, 0, 0], ["V", "4j", 0.5, 0, 0.3816], ["Mo", "2c", 0.5, 0.5, 0], ["Mo", "4j", 0.5, 0, 0.1191]], "relaxed_in": "r²SCAN", "before_relaxation": {"source": "a calculated one from the Alexandria database", "space_group": "Immm", "cell": {"a": 3.145, "b": 4.546, "c": 17.36}, "sites": [["Ta", "4i", 0, 0, 0.2487], ["V", "2a", 0, 0, 0], ["V", "4j", 0.5, 0, 0.3813], ["Mo", "2c", 0.5, 0.5, 0], ["Mo", "4j", 0.5, 0, 0.1194]]}}, "values": {"formation_energy_eV_per_atom": -0.066, "energy_above_hull_meV_per_atom": 105, "cohesive_energy_eV_per_atom": 5.92, "band_gap_eV": 0.0, "states_at_fermi_level_per_eV_per_atom": 0.92, "unenhanced_sommerfeld_coefficient_mJ_per_K2_per_mol_of_atoms": 2.17, "density_g_per_cm3": 10.91, "volume_Å3_per_atom": 15.27, "magnetic_order": "none", "formation_energy_with_spin_orbit_eV_per_atom": -0.068, "band_gap_with_spin_orbit_eV": 0.0, "states_at_fermi_level_with_spin_orbit_per_eV_per_atom": 0.93, "dimensions_of_bonding": 3, "is_polar": false, "nearest_neighbours_Å": {"V–Mo": 2.57, "Ta–Mo": 2.72}, "neighbours": {"Ta": "4 Mo (2 at 2.72 and 2 at 3.21 Å), 6 Ta (4 at 2.76 and 2 at 3.13 Å) and 4 V (2 at 2.77 and 2 at 3.19 Å)", "V1": "8 Mo (4 at 2.58 and 4 at 2.76 Å) and 6 V (4 at 3.05 and 2 at 3.13 Å)", "V2": "6 Mo (2 at 2.57 and 4 at 2.76 Å), 4 Ta (2 at 2.77 and 2 at 3.19 Å) and 4 V (2 at 3.05 and 2 at 3.13 Å)", "Mo1": "8 V (4 at 2.57 and 4 at 2.76 Å) and 6 Mo (4 at 3.06 and 2 at 3.13 Å)", "Mo2": "6 V (2 at 2.58 and 4 at 2.76 Å), 4 Ta (2 at 2.72 and 2 at 3.21 Å) and 4 Mo (2 at 3.06 and 2 at 3.13 Å)"}, "lowest_mixture_of_other_formulas": [{"formula": "Ta2V3Mo", "space_group": "R-3m", "share_of_atoms": 0.519, "formation_energy_eV_per_atom": -0.18, "structure_is_from": "Alexandria"}, {"formula": "V2Mo3", "space_group": "R-3m", "share_of_atoms": 0.288, "formation_energy_eV_per_atom": -0.137, "structure_is_from": "Alexandria"}, {"formula": "Ta2Mo3", "space_group": "I4/mmm", "share_of_atoms": 0.192, "formation_energy_eV_per_atom": -0.199, "structure_is_from": "Alexandria"}], "energy_above_that_mixture_meV_per_atom": 105}, "notes_on_the_results": {"notes": ["No lower state came from starting with parallel or opposed spins."]}, "run_times": {"relaxation_and_ground_state": ["The learned potential PET-OMat, first guess at the structure, which DFT may not use (8 atoms): 8 s on 4 vCPUs (AMD EPYC).", "r²SCAN single point, 19 runs (8 atoms): from 12 s (336 k-points, light settings) to 37 s (336 k-points, spin-polarised, light settings) on 4 vCPUs (Intel Xeon), summing to 7.0 min.", "r²SCAN single point, 4 runs (16 atoms, spin-polarised, light settings): from 13 s to 23 s (both of those: 144 k-points) on 16 vCPUs, summing to 64 s.", "r²SCAN relaxation, 2 runs (8 atoms, 5 steps): 13 s (336 k-points) and 14 s (768 k-points) on 16 vCPUs (Intel Xeon).", "r²SCAN single point with band energies (8 atoms, 400 k-points, bands at 340 k-points): 18 s on 16 vCPUs (Intel Xeon).", "r²SCAN single point with density of states (8 atoms, 200 k-points, 1,600-point k-mesh for the density of states): 12 s on 16 vCPUs (Intel Xeon).", "r²SCAN+SOC single point with density of states (8 atoms, 200 k-points, 1,600-point k-mesh for the density of states): 18 s on 16 vCPUs (AMD EPYC).", "Together these used 65 vCPU-minutes."]}}